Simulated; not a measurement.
{"formula": "La2ScPd4Al3", "space_group": "P-4m2", "property": "relaxed structure and formation energy", "method": {"name": "r²SCAN", "program": "dft", "known_error": "On alloys and other crystals with few anions or none in our tests, it missed measured formation enthalpies by 0.05 eV per atom and volumes by 1.5% on average. Its competing phases and elements may have used any of our builds. Put on one zero, their energies agreed within 0.13 meV per atom in nine of ten, but about one magnetic run in fifty ended in another state."}, "notes": ["A learned potential took the relaxation's first steps, and DFT finished it. No distortion of lower symmetry was looked for, except any that an order of spins or orbitals brings, so the crystal may be unstable against one.", "The hull is built from a list of measured and predicted phases of these elements, in the same method. Most of those were relaxed by a learned potential and then loosely by DFT, which in a few left the potential's cell as it was.", "In our tests the cohesive energies of 22 transition metals missed by 0.4 eV per atom on average, and a compound carries its elements' errors in proportion.", "The states at the Fermi level are averaged over about 0.1 eV.", "A label such as Pd1 counts that element's sites, in the structure's order.", "Our list of phases has no other structure of this formula, so none was compared."], "values": {"formation_energy_eV_per_atom": -0.861, "energy_above_hull_meV_per_atom": 31, "cohesive_energy_eV_per_atom": 4.77, "band_gap_eV": 0.0, "states_at_fermi_level_per_eV_per_atom": 0.65, "unenhanced_sommerfeld_coefficient_mJ_per_K2_per_mol_of_atoms": 1.54, "density_g_per_cm3": 6.73, "volume_Å3_per_atom": 20.48, "magnetic_order": "none", "dimensions_of_bonding": 3, "is_polar": false, "nearest_neighbours_Å": {"Pd–Al": 2.52, "Sc–Pd": 2.68, "La–Pd": 3.34}, "neighbours": {"La": "8 Pd (4 at 3.34 and 4 at 3.35 Å), 6 Al (4 at 3.36 and 2 at 3.55 Å) and 2 Sc at 3.55 Å", "Sc": "4 Pd at 2.68 Å, 4 Al at 3.11 Å and 4 La at 3.55 Å [distorted cuboctahedron]", "Pd1 and Pd2": "4 Al at 2.52 Å, 4 Pd at 3.11 Å and 4 La at 3.34 Å", "Pd3": "3 Al (1 at 2.54 and 2 at 2.68 Å), 2 Sc at 2.68 Å and 4 La at 3.35 Å", "Al1": "4 Pd at 2.68 Å, 4 Sc at 3.11 Å and 4 La at 3.55 Å [distorted cuboctahedron]", "Al2": "5 Pd (4 at 2.52 and 1 at 2.54 Å) and 4 La at 3.36 Å"}, "shortest_distances_of_other_pairs_Å": {"Al–Al": 3.96}, "lowest_mixture_of_other_formulas": [{"formula": "La3Pd4Al4", "space_group": "Immm", "share_of_atoms": 0.55, "formation_energy_eV_per_atom": -0.875, "structure_is_from": "Alexandria"}, {"formula": "ScPd2Al", "space_group": "Fm-3m", "share_of_atoms": 0.2, "formation_energy_eV_per_atom": -0.965, "structure_is_from": "the Materials Project"}, {"formula": "ScPdAl", "space_group": "Pnma", "share_of_atoms": 0.15, "formation_energy_eV_per_atom": -0.893, "structure_is_by_analogy": true}, {"formula": "LaPd", "space_group": "Cmcm", "share_of_atoms": 0.1, "formation_energy_eV_per_atom": -0.844, "structure_is_from": "the Materials Project"}], "energy_above_that_mixture_meV_per_atom": 31}, "structure": {"cell": {"a": 4.398, "c": 10.587}, "sites": [["La", "2g", 0, 0.5, 0.2627], ["Sc", "1a", 0, 0, 0], ["Pd", "1c", 0.5, 0.5, 0.5], ["Pd", "1d", 0, 0, 0.5], ["Pd", "2g", 0, 0.5, 0.8559], ["Al", "1b", 0.5, 0.5, 0], ["Al", "2g", 0, 0.5, 0.6161]], "relaxed_in": "r²SCAN", "before_relaxation": {"source": "a calculated one from the Alexandria database", "space_group": "P-4m2", "cell": {"a": 4.378, "c": 10.785}, "sites": [["La", "2g", 0, 0.5, 0.2614], ["Sc", "1a", 0, 0, 0], ["Pd", "1c", 0.5, 0.5, 0.5], ["Pd", "1d", 0, 0, 0.5], ["Pd", "2g", 0, 0.5, 0.8552], ["Al", "1b", 0.5, 0.5, 0], ["Al", "2g", 0, 0.5, 0.619]]}}, "notes_on_the_results": {"notes": ["The formation energy is relative to double hcp La, hcp Sc (ferromagnetic in r²SCAN, unlike the real metal; the moments lower that metal by about 40 meV per Sc atom), fcc Pd (ferromagnetic in r²SCAN, unlike the real metal; the moments lower that metal by about 10 meV per Pd atom) and fcc Al.", "No lower state came from starting with parallel or opposed spins."]}, "run_times": {"relaxation_and_ground_state": ["The learned potential PET-MAD, first guess at the structure, which DFT may not use (10 atoms): 10 s on 4 vCPUs (Intel Xeon).", "r²SCAN single point, 8 runs (10 atoms): from 10 s (196 k-points, light settings) to 35 s (192 k-points, spin-polarised, light settings) on 4 vCPUs (AMD EPYC), summing to 3.0 min.", "r²SCAN single point, 4 runs (20 atoms, spin-polarised, light settings): from 18 s (98 k-points) to 33 s (96 k-points) on 16 vCPUs (AMD EPYC), summing to 93 s.", "r²SCAN relaxation, 2 runs (10 atoms): 14 s (196 k-points, 5 steps) and 16 s (432 k-points, 4 steps) on 16 vCPUs (AMD EPYC).", "r²SCAN single point with band energies (10 atoms, 256 k-points, bands at 121 k-points): 15 s on 16 vCPUs (AMD EPYC).", "Together these used 49 vCPU-minutes."]}}